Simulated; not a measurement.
{"material": "CoSi on GaN(10-10)", "family": "contacts to nitride semiconductors", "design": {"semiconductor": "GaN", "face": "(10-10)", "contact": "CoSi"}, "name": "CoSi on GaN(10-10)", "semiconductor": "GaN", "semiconductor_face": "(10-10)", "contact": "CoSi", "contact_structure": "FeSi type", "contact_space_group": "P2_13", "spin": "none, so any magnetic order is left out", "terminating_element": null, "segregated_element": null, "method": "Periodic cells of alternating semiconductor and contact, each with two interfaces and its own orientation of the contact, which takes the strain. The learned potential PET-MAD chose each cell's endings and arrangement. Our DFT code then relaxed all but the semiconductor's middle in r²SCAN (PAW, 480 eV). A barrier joins r²SCAN's Fermi level to the bulk's HSE06 band edges through the electrostatic potential in that middle, with spin–orbit coupling in the valence edge. It and the interface energy are means of the cell's two interfaces. The interface energy is against the bulk semiconductor and the strained contact, whose strain energy is the learned potential's, at the chemical potentials given, which are in the middle of any range that is left free, and against the pure element for any added atoms. That with no reservoir has each cell at the potentials that favour it least, of those that the two crystals allow. A relaxation has settled once its forces are under 0.12 eV/Å and the next step promises under 0.03 eV, or once they are under 0.35 eV/Å and two steps have gained under 0.03 eV.", "check_against_measurements": {"summary": "This method failed its comparison with measurements on such contacts. Against published electron barriers of 13 contacts on GaN and AlN, it was 1.16 eV off (root mean square), though studies of n-type and p-type layers differ by more than that among themselves. Within one study, the difference between two contacts was 1.00 eV off, which is worse than the 0.42 eV of predicting none. AlGaN₂, BN, most compounds and interface energies are unchecked. That comparison came before the search was made to favour stoichiometric faces, and a rerun of most of its cases was still worse than predicting none. The calculated gaps of GaN and AlN are 3.15 and 5.61 eV, against a measured 3.43 (Liu et al., MRS Proceedings) and 6.02 (Physical Review B 82, 075208, 2010). So these values are this method's, and aren't known to be a real contact's.", "properties": {}}, "notes": ["every interface is clean and at 0 K; the search lets the outer 3 to 4 Å of each crystal mix, which for a reactive metal can take up most or all of the contact, as that may be only 11 Å thick", "the search is short and can miss the lowest arrangement, and the barriers have no image lowering or band bending", "the k-mesh is shifted to leave out the zone's centre, so states at a band's very edge aren't sampled; a negative barrier means that the Fermi level lies in the band, and its size is rough", "VASP supplied the band edges' small steps from the k-mesh to the true extrema, and the spin–orbit shift", "in choosing the cells, any more or less N than a stoichiometric face has was priced at whichever end of the semiconductor's range of chemical potentials favours it least"], "electron_barrier_eV": 1.13, "hole_barrier_eV": 2.02, "hse06_band_gap_eV": 3.15, "interface_energy_J_per_m2": 1.92, "interface_energy_with_no_reservoir_J_per_m2": 2.04, "values_are": "means over the cells", "cells_without_a_result": 0, "barrier_standard_error_eV": 0.26, "barrier_standard_error_is": "from the difference between a cell's two interfaces", "chemical_potentials_against_the_elements_eV": {"Ga": -0.65, "N": -0.65, "Co": -0.49, "Si": -0.49}, "cells": [{"contact_face": "(111)", "contact_strains_percent": [2.9, -3.2], "area_angstrom2": 33.1, "formula": "Co23Ga32N32Si24", "electron_barrier_eV": 1.13, "hole_barrier_eV": 2.02, "interface_energy_J_per_m2": 1.88, "rough_electron_barriers_at_the_semiconductors_upper_and_lower_faces_from_the_field_in_its_middle_eV": [0.61, 1.65], "k_mesh": [6, 6, 1], "largest_force_eV_per_angstrom": 0.062, "relaxation_settled": true, "thickest_mixed_layer_angstrom": 0.0, "contact_atoms": 47, "contact_atoms_over_3.6_angstrom_from_the_semiconductors": 34, "structure_from_the_learned_potential": {"lattice_angstrom": [[3.188, 5.194, 0.0], [-3.188, 5.194, 0.0], [-1.893, 0.32, 37.705]], "species": ["Si", "Co", "Co", "Co", "Si", "Co", "Si", "Si", "Si", "Co", "Co", "Co", "Si", "Ga", "Ga", "N", "N", "N", "Ga", "N", "Ga", "Ga", "Ga", "N", "N", "N", "N", "Ga", "Ga", "Ga", "N", "Ga", "N", "Ga", "N", "Ga", "N", "Ga", "N", "Ga", "N", "Ga", "N", "Ga", "N", "Ga", "N", "Ga", "N", "Ga", "N", "Ga", "N", "Ga", "N", "Ga", "N", "Ga", "N", "Ga", "N", "Ga", "Ga", "N", "N", "N", "Ga", "Ga", "N", "Ga", "N", "N", "Ga", "Ga", "N", "N", "Ga", "Si", "Si", "Si", "Co", "Co", "Co", "Si", "Co", "Si", "Si", "Si", "Co", "Co", "Co", "Si", "Co", "Si", "Si", "Si", "Co", "Co", "Co", "Si", "Co", "Si", "Si", "Si", "Co", "Co", "Co", "Si", "Co", "Si", "Si"], "cartesian_positions_angstrom": [[-0.388, 1.446, -15.564], [0.611, 6.198, -14.86], [-1.863, 5.093, -14.856], [-1.678, 7.684, -14.805], [2.213, 4.549, -14.026], [-0.986, 2.88, -13.849], [-0.035, 7.506, -13.007], [0.604, 1.389, -12.908], [-0.392, 4.906, -12.914], [1.531, 5.977, -12.486], [-2.539, 4.466, -12.456], [1.278, 3.339, -12.161], [-1.198, 2.745, -11.569], [1.586, 5.245, -10.215], [-1.654, 5.195, -10.15], [1.577, 3.283, -10.139], [-1.528, 3.217, -9.942], [-0.051, 5.833, -9.243], [-0.056, 7.779, -9.23], [-0.01, 0.644, -9.177], [0.109, 2.586, -9.097], [-0.009, 5.204, -7.376], [-0.009, 10.369, -7.351], [-0.008, 8.414, -7.37], [0.019, 3.25, -7.302], [1.586, 5.833, -6.449], [-1.6, 5.829, -6.439], [1.591, 7.788, -6.442], [-1.582, 7.786, -6.408], [1.592, 5.199, -4.598], [1.598, 3.244, -4.587], [-1.593, 5.19, -4.595], [-1.597, 3.235, -4.602], [0.0, 2.599, -3.682], [0.0, 0.642, -3.682], [0.0, 7.792, -3.682], [0.0, 5.836, -3.682], [0.0, 0.002, -1.841], [0.0, 8.433, -1.841], [0.0, 5.196, -1.841], [0.0, 3.239, -1.841], [1.594, 2.599, -0.92], [-1.594, 5.836, -0.92], [-1.594, 2.599, -0.92], [1.594, 5.836, -0.92], [-1.594, 5.196, 0.92], [-1.594, 3.239, 0.92], [1.594, 5.196, 0.92], [1.594, 3.239, 0.92], [0.0, 7.792, 1.841], [0.0, 5.836, 1.841], [0.0, 2.599, 1.841], [0.0, 0.642, 1.841], [0.0, 5.196, 3.682], [0.0, 3.239, 3.682], [0.0, 0.002, 3.682], [0.0, 8.433, 3.682], [-1.594, 2.601, 4.586], [1.594, 5.839, 4.604], [1.596, 2.598, 4.587], [-1.597, 5.836, 4.609], [1.594, 5.192, 6.428], [-1.602, 5.197, 6.441], [1.601, 3.237, 6.434], [-1.59, 3.244, 6.433], [-0.001, 5.844, 7.357], [0.002, 2.59, 7.326], [0.013, 7.803, 7.344], [-0.012, 0.635, 7.384], [0.03, 5.18, 9.162], [0.048, 3.23, 9.162], [0.014, 8.447, 9.2], [3.127, 5.197, 9.224], [-1.531, 7.743, 10.087], [-1.597, 5.755, 10.117], [1.539, 5.935, 10.136], [-1.552, 2.767, 10.183], [-1.536, 5.236, 11.838], [1.414, 6.085, 11.918], [0.949, 3.431, 12.212], [-1.267, 3.086, 12.635], [-0.6, 7.13, 12.783], [-0.337, 9.771, 12.864], [0.309, 1.437, 13.461], [0.285, 4.927, 13.794], [0.902, 7.003, 14.494], [-1.882, 4.391, 14.501], [1.893, 3.41, 14.558], [-0.368, 2.823, 15.224], [-1.284, 6.499, 15.296], [2.573, 5.435, 15.323], [0.323, 4.925, 16.082], [0.297, 8.38, 16.354], [1.893, 6.874, 17.024], [1.298, 2.646, 17.041], [-2.287, 5.254, 17.054], [-0.365, 6.281, 17.8], [1.904, 4.776, 17.81], [-0.6, 3.685, 17.807], [0.326, 8.377, 18.63], [0.292, 1.454, 18.879], [-1.3, 5.136, 19.567], [1.299, 6.111, 19.574], [0.903, 3.518, 19.583], [-0.37, 9.744, 20.314], [-1.284, 3.041, 20.343], [-0.601, 7.142, 20.345], [0.322, 1.462, 21.169], [0.297, 4.902, 21.391], [1.898, 3.414, 22.115], [-1.875, 4.381, 22.113]]}, "structure_relaxed_in_r2scan": {"lattice_angstrom": [[3.188, 5.194, 0.0], [-3.188, 5.194, 0.0], [-1.9, 0.31, 37.707]], "species": ["Si", "Co", "Co", "Co", "Si", "Co", "Si", "Si", "Si", "Co", "Co", "Co", "Si", "Ga", "Ga", "N", "N", "N", "Ga", "N", "Ga", "Ga", "Ga", "N", "N", "N", "N", "Ga", "Ga", "Ga", "N", "Ga", "N", "Ga", "N", "Ga", "N", "Ga", "N", "Ga", "N", "Ga", "N", "Ga", "N", "Ga", "N", "Ga", "N", "Ga", "N", "Ga", "N", "Ga", "N", "Ga", "N", "Ga", "N", "Ga", "N", "Ga", "Ga", "N", "N", "N", "Ga", "Ga", "N", "Ga", "N", "N", "Ga", "Ga", "N", "N", "Ga", "Si", "Si", "Si", "Co", "Co", "Co", "Si", "Co", "Si", "Si", "Si", "Co", "Co", "Co", "Si", "Co", "Si", "Si", "Si", "Co", "Co", "Co", "Si", "Co", "Si", "Si", "Si", "Co", "Co", "Co", "Si", "Co", "Si", "Si"], "cartesian_positions_angstrom": [[-0.395, 1.458, -15.58], [0.602, 6.226, -14.854], [-1.848, 5.107, -14.846], [-1.695, 7.691, -14.787], [2.209, 4.563, -14.027], [-1.027, 2.897, -13.856], [-0.045, 7.558, -13.016], [0.576, 1.433, -12.885], [-0.383, 4.912, -12.925], [1.516, 6.009, -12.497], [-2.528, 4.504, -12.472], [1.259, 3.366, -12.118], [-1.217, 2.778, -11.566], [1.591, 5.257, -10.217], [-1.652, 5.206, -10.178], [1.582, 3.295, -10.114], [-1.516, 3.217, -9.926], [-0.048, 5.84, -9.248], [-0.048, 7.781, -9.226], [-0.0, 0.646, -9.179], [0.116, 2.585, -9.087], [-0.009, 5.205, -7.388], [-0.004, 10.37, -7.36], [-0.006, 8.417, -7.364], [0.02, 3.254, -7.291], [1.588, 5.836, -6.452], [-1.597, 5.831, -6.438], [1.592, 7.789, -6.442], [-1.579, 7.788, -6.408], [1.592, 5.2, -4.608], [1.599, 3.244, -4.58], [-1.593, 5.19, -4.603], [-1.597, 3.235, -4.596], [0.0, 2.599, -3.682], [0.0, 0.642, -3.682], [0.0, 7.792, -3.682], [0.0, 5.836, -3.682], [0.0, 0.002, -1.841], [0.0, 8.433, -1.841], [0.0, 5.196, -1.841], [0.0, 3.239, -1.841], [1.594, 2.599, -0.92], [-1.594, 5.836, -0.92], [-1.594, 2.599, -0.92], [1.594, 5.836, -0.92], [-1.594, 5.196, 0.92], [-1.594, 3.239, 0.92], [1.594, 5.196, 0.92], [1.594, 3.239, 0.92], [0.0, 7.792, 1.841], [0.0, 5.836, 1.841], [0.0, 2.599, 1.841], [0.0, 0.642, 1.841], [0.0, 5.196, 3.682], [0.0, 3.239, 3.682], [0.0, 0.002, 3.682], [0.0, 8.433, 3.682], [-1.593, 2.6, 4.593], [1.595, 5.838, 4.605], [1.597, 2.596, 4.592], [-1.596, 5.834, 4.612], [1.602, 5.189, 6.431], [-1.594, 5.192, 6.446], [1.615, 3.234, 6.435], [-1.576, 3.238, 6.44], [0.008, 5.839, 7.357], [0.02, 2.588, 7.343], [0.024, 7.796, 7.354], [-0.004, 0.634, 7.383], [0.044, 5.177, 9.167], [0.086, 3.23, 9.171], [0.036, 8.447, 9.195], [3.139, 5.194, 9.225], [-1.494, 7.736, 10.123], [-1.586, 5.745, 10.107], [1.555, 5.938, 10.127], [-1.528, 2.77, 10.19], [-1.563, 5.237, 11.847], [1.422, 6.09, 11.923], [0.884, 3.42, 12.241], [-1.296, 3.071, 12.61], [-0.657, 7.133, 12.737], [-0.362, 9.749, 12.813], [0.275, 1.417, 13.457], [0.246, 4.945, 13.765], [0.864, 7.021, 14.478], [-1.913, 4.387, 14.493], [1.874, 3.427, 14.556], [-0.382, 2.834, 15.206], [-1.311, 6.508, 15.266], [2.54, 5.447, 15.296], [0.299, 4.94, 16.07], [0.274, 8.384, 16.329], [1.876, 6.888, 17.019], [1.274, 2.65, 17.033], [-2.307, 5.262, 17.039], [-0.37, 6.294, 17.789], [1.884, 4.778, 17.796], [-0.632, 3.698, 17.798], [0.302, 8.388, 18.626], [0.272, 1.454, 18.857], [-1.314, 5.146, 19.556], [1.282, 6.119, 19.566], [0.885, 3.524, 19.569], [-0.375, 9.758, 20.318], [-1.301, 3.043, 20.336], [-0.635, 7.148, 20.349], [0.296, 1.478, 21.163], [0.279, 4.902, 21.38], [1.871, 3.431, 22.101], [-1.88, 4.39, 22.098]]}}, {"contact_face": "(111)", "contact_strains_percent": [2.9, -3.2], "area_angstrom2": 33.1, "formula": "Co23Ga32N32Si22", "electron_barrier_eV": 1.13, "hole_barrier_eV": 2.02, "interface_energy_J_per_m2": 1.97, "k_mesh": [6, 6, 1], "largest_force_eV_per_angstrom": 0.065, "relaxation_settled": true, "thickest_mixed_layer_angstrom": 0.0, "contact_atoms": 45, "contact_atoms_over_3.6_angstrom_from_the_semiconductors": 31, "structure_from_the_learned_potential": {"lattice_angstrom": [[3.188, 5.194, 0.0], [-3.188, 5.194, 0.0], [-0.507, 3.104, 36.943]], "species": ["Si", "Co", "Co", "Co", "Si", "Co", "Si", "Si", "Si", "Co", "Co", "Co", "N", "Ga", "N", "Ga", "Ga", "Ga", "N", "N", "N", "N", "Ga", "Ga", "Ga", "N", "N", "Ga", "Ga", "N", "Ga", "N", "Ga", "N", "Ga", "N", "Ga", "N", "Ga", "N", "Ga", "N", "Ga", "N", "Ga", "N", "Ga", "N", "Ga", "N", "Ga", "N", "Ga", "N", "Ga", "N", "Ga", "N", "Ga", "N", "Ga", "Ga", "N", "N", "N", "N", "Ga", "Ga", "Ga", "N", "Ga", "N", "N", "Ga", "N", "Ga", "Si", "Si", "Co", "Co", "Co", "Si", "Co", "Si", "Si", "Si", "Co", "Co", "Co", "Si", "Co", "Si", "Si", "Si", "Co", "Co", "Co", "Si", "Co", "Si", "Si", "Si", "Co", "Co", "Co", "Si", "Co", "Si", "Si"], "cartesian_positions_angstrom": [[-0.031, 6.08, -15.17], [1.475, 2.466, -14.453], [2.15, 6.555, -14.436], [-1.945, 5.052, -14.423], [0.476, 8.129, -13.638], [0.58, 4.715, -13.391], [0.013, 2.649, -12.666], [2.694, 5.224, -12.583], [-0.957, 6.122, -12.53], [-1.786, 4.128, -11.985], [-1.132, 8.223, -11.984], [1.348, 6.913, -11.907], [-1.618, 3.052, -10.309], [1.579, 5.236, -10.104], [1.626, 3.301, -10.09], [-1.62, 5.278, -10.038], [0.016, 2.617, -9.273], [-0.01, 7.793, -9.219], [-0.005, 0.659, -9.142], [-0.029, 5.825, -9.144], [-0.012, 3.23, -7.397], [0.015, 8.43, -7.371], [-0.0, 10.385, -7.318], [-0.006, 5.179, -7.314], [-1.596, 7.792, -6.457], [1.59, 5.83, -6.424], [-1.596, 5.838, -6.419], [1.599, 7.785, -6.444], [1.594, 5.192, -4.584], [1.593, 3.237, -4.611], [-1.594, 5.194, -4.584], [-1.593, 3.237, -4.605], [0.0, 2.599, -3.682], [0.0, 0.642, -3.682], [0.0, 7.792, -3.682], [0.0, 5.836, -3.682], [0.0, 0.002, -1.841], [0.0, 8.433, -1.841], [0.0, 5.196, -1.841], [0.0, 3.239, -1.841], [1.594, 2.599, -0.92], [-1.594, 5.836, -0.92], [-1.594, 2.599, -0.92], [1.594, 5.836, -0.92], [-1.594, 5.196, 0.92], [-1.594, 3.239, 0.92], [1.594, 5.196, 0.92], [1.594, 3.239, 0.92], [0.0, 7.792, 1.841], [0.0, 5.836, 1.841], [0.0, 2.599, 1.841], [0.0, 0.642, 1.841], [0.0, 5.196, 3.682], [0.0, 3.239, 3.682], [0.0, 0.002, 3.682], [0.0, 8.433, 3.682], [-1.592, 2.602, 4.592], [1.594, 5.838, 4.596], [1.592, 2.6, 4.598], [-1.592, 5.839, 4.603], [1.598, 5.185, 6.417], [-1.586, 5.203, 6.434], [-1.598, 3.249, 6.432], [1.584, 3.231, 6.452], [-0.011, 0.662, 7.333], [0.025, 5.828, 7.363], [0.008, 7.786, 7.346], [-0.025, 2.617, 7.38], [0.033, 10.381, 9.122], [0.01, 8.441, 9.159], [0.042, 5.186, 9.192], [-0.066, 3.242, 9.247], [-1.574, 5.9, 9.967], [1.589, 2.696, 10.108], [1.636, 5.776, 10.247], [1.53, 7.917, 10.364], [-1.553, 5.809, 11.717], [2.099, 4.882, 11.756], [0.634, 6.434, 12.442], [-2.284, 3.842, 12.484], [1.662, 2.79, 12.5], [-0.034, 4.23, 12.981], [0.056, 0.858, 13.472], [1.692, 7.576, 14.063], [-0.921, 6.577, 14.162], [-0.541, 9.18, 14.228], [0.71, 2.951, 14.901], [-1.546, 4.467, 14.942], [0.979, 5.548, 14.933], [0.025, 0.865, 15.734], [0.086, 7.784, 16.018], [1.655, 4.095, 16.666], [-0.931, 3.124, 16.668], [-0.533, 5.712, 16.682], [-2.458, 4.69, 17.442], [1.648, 6.187, 17.458], [0.965, 2.092, 17.462], [0.036, 7.784, 18.277], [0.073, 4.324, 18.526], [-1.525, 5.832, 19.21], [2.254, 4.857, 19.217], [-0.54, 2.257, 19.226], [0.729, 6.419, 19.968], [-1.543, 7.926, 19.989], [-2.221, 3.823, 19.99], [0.037, 4.319, 20.812], [0.075, 0.865, 21.027], [1.664, 7.572, 21.752], [-0.943, 6.603, 21.774]]}, "structure_relaxed_in_r2scan": {"lattice_angstrom": [[3.188, 5.194, 0.0], [-3.188, 5.194, 0.0], [-0.532, 3.098, 36.976]], "species": ["Si", "Co", "Co", "Co", "Si", "Co", "Si", "Si", "Si", "Co", "Co", "Co", "N", "Ga", "N", "Ga", "Ga", "Ga", "N", "N", "N", "N", "Ga", "Ga", "Ga", "N", "N", "Ga", "Ga", "N", "Ga", "N", "Ga", "N", "Ga", "N", "Ga", "N", "Ga", "N", "Ga", "N", "Ga", "N", "Ga", "N", "Ga", "N", "Ga", "N", "Ga", "N", "Ga", "N", "Ga", "N", "Ga", "N", "Ga", "N", "Ga", "Ga", "N", "N", "N", "N", "Ga", "Ga", "Ga", "N", "Ga", "N", "N", "Ga", "N", "Ga", "Si", "Si", "Co", "Co", "Co", "Si", "Co", "Si", "Si", "Si", "Co", "Co", "Co", "Si", "Co", "Si", "Si", "Si", "Co", "Co", "Co", "Si", "Co", "Si", "Si", "Si", "Co", "Co", "Co", "Si", "Co", "Si", "Si"], "cartesian_positions_angstrom": [[-0.023, 6.091, -15.198], [1.487, 2.479, -14.443], [2.153, 6.557, -14.43], [-1.933, 5.068, -14.401], [0.492, 8.127, -13.654], [0.582, 4.725, -13.39], [0.015, 2.653, -12.697], [2.703, 5.222, -12.6], [-0.96, 6.13, -12.547], [-1.784, 4.125, -11.986], [-1.131, 8.214, -11.982], [1.368, 6.918, -11.91], [-1.63, 3.065, -10.301], [1.587, 5.238, -10.111], [1.619, 3.302, -10.078], [-1.617, 5.274, -10.037], [0.011, 2.625, -9.275], [-0.016, 7.8, -9.219], [-0.001, 0.667, -9.141], [-0.023, 5.833, -9.144], [-0.013, 3.232, -7.391], [0.013, 8.432, -7.361], [-0.001, 10.386, -7.322], [-0.004, 5.18, -7.318], [-1.598, 7.792, -6.457], [1.591, 5.83, -6.423], [-1.596, 5.839, -6.419], [1.598, 7.786, -6.443], [1.594, 5.191, -4.588], [1.592, 3.237, -4.609], [-1.594, 5.193, -4.588], [-1.592, 3.237, -4.601], [0.0, 2.599, -3.682], [0.0, 0.642, -3.682], [0.0, 7.792, -3.682], [0.0, 5.836, -3.682], [0.0, 0.002, -1.841], [0.0, 8.433, -1.841], [0.0, 5.196, -1.841], [0.0, 3.239, -1.841], [1.594, 2.599, -0.92], [-1.594, 5.836, -0.92], [-1.594, 2.599, -0.92], [1.594, 5.836, -0.92], [-1.594, 5.196, 0.92], [-1.594, 3.239, 0.92], [1.594, 5.196, 0.92], [1.594, 3.239, 0.92], [0.0, 7.792, 1.841], [0.0, 5.836, 1.841], [0.0, 2.599, 1.841], [0.0, 0.642, 1.841], [0.0, 5.196, 3.682], [0.0, 3.239, 3.682], [0.0, 0.002, 3.682], [0.0, 8.433, 3.682], [-1.592, 2.599, 4.595], [1.596, 5.836, 4.593], [1.592, 2.598, 4.602], [-1.59, 5.838, 4.599], [1.607, 5.181, 6.419], [-1.577, 5.196, 6.431], [-1.59, 3.243, 6.428], [1.59, 3.228, 6.45], [0.005, 0.654, 7.329], [0.032, 5.824, 7.354], [0.015, 7.781, 7.348], [-0.019, 2.607, 7.382], [0.058, 10.377, 9.124], [0.025, 8.439, 9.152], [0.057, 5.175, 9.182], [-0.059, 3.237, 9.238], [-1.546, 5.904, 9.973], [1.602, 2.707, 10.113], [1.67, 5.756, 10.205], [1.531, 7.906, 10.364], [-1.543, 5.805, 11.728], [2.021, 4.901, 11.763], [0.61, 6.498, 12.492], [-2.323, 3.843, 12.475], [1.636, 2.794, 12.496], [-0.063, 4.254, 13.024], [0.027, 0.873, 13.454], [1.656, 7.584, 14.122], [-0.955, 6.592, 14.187], [-0.552, 9.178, 14.237], [0.686, 2.952, 14.896], [-1.576, 4.484, 14.948], [0.961, 5.541, 14.937], [0.008, 0.867, 15.747], [0.063, 7.792, 16.03], [1.627, 4.097, 16.69], [-0.954, 3.134, 16.69], [-0.548, 5.716, 16.705], [-2.488, 4.694, 17.459], [1.631, 6.199, 17.474], [0.954, 2.094, 17.474], [0.027, 7.787, 18.301], [0.053, 4.333, 18.538], [-1.545, 5.837, 19.224], [2.235, 4.862, 19.234], [-0.556, 2.262, 19.238], [0.703, 6.422, 20.005], [-1.56, 7.939, 20.016], [-2.222, 3.829, 20.024], [0.028, 4.32, 20.834], [0.06, 0.876, 21.04], [1.651, 7.569, 21.768], [-0.966, 6.598, 21.783]]}}], "notes_on_the_results": {"notes": ["the search could add or remove atoms at the chemical potentials given, as if from a reservoir, and the interface energy includes what that gained; had the two crystals been their only source, with pure elements left over, the same cells would give 2.04 J/m², or less if those elements reacted in turn"]}, "run_times": ["structure search with the learned potential PET-MAD, 2 runs (109 to 111 atoms): 492 to 502 s each on 16 vCPUs (Intel Xeon).", "r²SCAN relaxation in our DFT code, 2 runs (109 to 111 atoms): 179 to 197 s each on 16 vCPUs (AMD EPYC).", "r²SCAN single point in our DFT code (111 atoms): 879 s on 16 vCPUs (AMD EPYC).", "r²SCAN single point in our DFT code (109 atoms): 128 s on 16 vCPUs (AMD EPYC)."]}